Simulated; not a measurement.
{"formula": "Sc6RuGa2", "space_group": "P-62m", "property": "orbital make-up of the electronic states", "method": {"name": "r²SCAN, with Löwdin's projections of the states", "program": "our DFT code", "known_error": "In our tests on 61 crystals, our DFT code and VASP agreed within 0.05 eV on a centre and 1 point on a share nine times in ten, but another choice of orbitals often changes a share by 10 to 60% of itself, and typically moves a centre by 0.1 eV, or by 0.3 for an early metal's d and 0.7 for a metal's p."}, "notes": ["Our DFT code projects the states on free atoms' orbitals, made orthogonal by Löwdin's method, and our own script averages over energy, so counts and shares are approximate.", "A shell's centre is the mean energy of the middle 80% of its filled states, over all its element's atoms, and its marks are the means around their 10% and 90% points. Its count includes its share of the bonds, so a formally empty shell has one too.", "Energies are from the Fermi level, and states are counted down to −12 eV, or −17 for Sc 3d, Ga 4s and Ga 4p. A shell may have gaps between its marks, so its centre is a mean and needn't be a level. Weight in a distant band can pull a mark far out, and the centre too.", "Densities of states are of both spins, and are converged to about 5%, except beside narrow peaks and in dips. Those at the Fermi level are averaged over about 0.1 eV, so beside a steep edge they take in its tail.", "The rest of the states lies in shells that aren't named, such as most elements' outer s, or in no orbital, as between the atoms. Most metals' empty p shells aren't projected on, so their neighbours' counts and shares take in part of that weight.", "The d shell of Sc is wide enough to take in part of the neighbours' states, so its weight in the filled states and at the Fermi level can be too high."], "caution": "The crystal's structure or ground state is in some doubt; see the notes after the results.", "values": {"filled_shells": {"Sc 3d": {"electrons_per_atom": 1.8, "centre_eV": -1.47, "lower_mark_eV": -3.6, "upper_mark_eV": -0.2}, "Ru 4d": {"electrons_per_atom": 7.6, "centre_eV": -2.4, "lower_mark_eV": -3.0, "upper_mark_eV": -1.5}, "Ga 4s": {"electrons_per_atom": 1.3, "centre_eV": -6.29, "lower_mark_eV": -7.3, "upper_mark_eV": -3.7}, "Ga 4p": {"electrons_per_atom": 2.8, "centre_eV": -1.79, "lower_mark_eV": -3.7, "upper_mark_eV": -0.5}}, "states_at_the_fermi_level_per_eV_per_atom": 0.69, "mean_states_per_eV_per_atom_in_ranges_from_the_fermi_level": {"−1.5 to 0 eV": 0.76, "−0.3 to 0 eV": 0.95, "0 to 0.3 eV": 0.8, "0 to 1.5 eV": 1.04}, "shares_at_the_fermi_level_percent": {"Sc 3d": 72, "Ga 4p": 11, "Ru 4d": 4, "the rest": 13}, "states_at_the_fermi_level_per_eV_per_atom_of_its_element": {"Sc 3d": 0.75, "Ru 4d": 0.22, "Ga 4s": 0.014, "Ga 4p": 0.35}}, "structure": {"cell": {"a": 7.621, "c": 3.712}, "sites": [["Sc", "3f", 0.4006, 0, 0], ["Sc", "3g", 0.7498, 0, 0.5], ["Ru", "1a", 0, 0, 0], ["Ga", "2d", "1/3", "2/3", 0.5]], "relaxed_in": "r²SCAN", "starting_structure": "a calculated one from the Alexandria database"}, "ground_state": {"method": "r²SCAN", "program": "our DFT code", "energy_above_hull_meV_per_atom": 35, "magnetic_order": "ferromagnetic", "kind_of_order_is_decided_in_this_method": false}, "notes_on_the_results": {"notes": ["Within 1.5 eV of the Fermi level the density of states, per eV and atom and averaged over about 0.1 eV, is highest (1.48) at +0.45 eV. It stays above half of that from +0.08 to +1.38 eV. Within 1.5 eV of the Fermi level it is lowest (0.53) at −0.65 eV.", "The remaining notes are on the crystal's structure and ground state.", "The magnetic order is undecided, since the lowest states are too close to rank with confidence. DFT often gives a metal weak moments that the real one lacks, so this one's may not be real."]}, "run_times": {"this_property": ["Our DFT code, r²SCAN single point with density of states, 2 runs (9 atoms, 1,800-point k-mesh for the density of states, spin-polarised): 60 s (360 k-points) and 83 s (960 k-points) on 16 vCPUs (AMD EPYC)."]}}